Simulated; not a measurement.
{"formula": "BCl3", "space_group": "P6_3/m", "property": "refractive index and optical absorption", "method": {"name": "r²SCAN+rVV10 by independent particles, moved to HSE06's gap, without excitons, local fields, phonons or spin–orbit coupling", "program": "dft", "known_error": "In our tests on three crystals of molecules or rare-gas atoms the refractive index was 6 to 9% too high, partly because their relaxed cells are denser than the measured ones."}, "notes": ["Local fields, which are strong in a molecule or a molecular ion, would lower the index most along its bonds, and can halve the birefringence.", "The onsets rest on HSE06's gap, which is too narrow in such crystals, and leave out excitons, which lower a real edge and so take back much of that error, or reverse it. In our two tests, that gap lay 0.3 and 0.4 eV above the measured edge of absorption.", "Coordinates of k are in the reciprocal axes of the conventional cell.", "The remaining notes are on the crystal's structure and ground state.", "In a crystal of molecules, the gap in r²SCAN+rVV10 was typically 35 to 45% narrower than by G₀W₀ in our tests."], "structure": {"cell": {"a": 6.003, "c": 6.356}, "sites": [["B", "2c", "1/3", "2/3", 0.25], ["Cl", "6h", 0.0523, 0.3686, 0.25]], "relaxed_in": "r²SCAN+rVV10", "starting_structure": "a measured one from the Crystallography Open Database"}, "values": {"refractive_index_at_long_wavelengths": 1.66, "electronic_permittivity": 2.77, "refractive_index_at_589_nm": 1.68, "refractive_index_at_589_nm_by_polarisation": {"across c": 1.75, "along c": 1.55}, "birefringence_at_long_wavelengths": 0.185, "birefringence_at_589_nm": 0.198, "abbe_number": 46, "onset_of_direct_absorption_at_1_per_μm_eV": 6.31, "onset_above_band_gap_eV": 0.41, "onset_of_direct_absorption_at_10_per_μm_eV": 6.74, "direct_absorption_at_589_nm_per_μm": 0, "efficiency_of_an_ideal_solar_cell_0.5_μm_thick_by_direct_absorption_percent": 0.0}, "ground_state": {"method": "r²SCAN+rVV10", "program": "dft", "energy_above_hull_meV_per_atom": 0, "magnetic_order": "none"}, "notes_on_the_results": {"notes": ["Every transition is moved up by 0.97 eV, which makes the least direct gap 6.31 eV, as in HSE06. The band gap in HSE06 is 5.91 eV, and without phonons nothing is absorbed between the two.", "The transition across r²SCAN+rVV10's least direct gap, at a point near k = (0.48, 0, 0.17), is weak: its Kane energy 2|p|²/m is 0.03 eV, as a mean over polarisations (0.05 across c and 0.00 along c). The first transition at that point whose mean Kane energy is 1 eV or more lies 0.62 eV higher.", "The polarisations' onsets lie close together: their spread, from where one reaches 1 per μm to where all do, is 0.02 eV.", "Up to 13 eV, the mean ε₂, smoothed by 0.1 eV, has peaks of 4.8 at 7.1 eV, 4.1 at 11.0 eV and 6.4 at 12.7 eV.", "The remaining notes are on the crystal's structure and ground state.", "Its volume ends 5% smaller than in the measured structure from which it began. The calculation leaves out thermal and zero-point expansion."]}, "run_times": {"this_property": ["HSE06 single point with band energies (8 atoms, 3×3×3 k-mesh, bands at 5 k-points): 11 s on 16 vCPUs (AMD EPYC).", "r²SCAN+rVV10 single point with independent-particle optics (8 atoms, 5×5×5 k-mesh, 61 bands, k·p interpolation between the k-points): 20 s on 4 vCPUs (AMD EPYC).", "r²SCAN+rVV10 single point with independent-particle optics (8 atoms, 5×5×5 k-mesh, 1 k-point for the optics, 22 empty bands): 10 s on 4 vCPUs (AMD EPYC).", "Together these used 4.9 vCPU-minutes."]}}